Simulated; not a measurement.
{"formula": "FeAs2", "space_group": "Pnnm", "property": "infrared spectrum", "method": {"name": "r²SCAN, from the harmonic vibrations at Γ and the Born charges", "program": "dft", "known_error": "In our tests of r²SCAN on 200 measured infrared and Raman lines of 41 crystals, half of the frequencies were within 1.6% and nine in ten within 7%, soft ones worst, but no intensity was compared with a measurement."}, "notes": ["By symmetry, the optical modes are 2Ag + 2B1g + B2g + B3g, seen in Raman spectra alone; B1u + 3B2u + 3B3u, seen in infrared spectra alone; and 2Au, seen in neither.", "The lines are at their harmonic, transverse frequencies. Stability away from Γ wasn't calculated. Only some are described one by one, mostly the strongest. Intensities are areas, averaged over directions and for a mole of the formula as it's written. A relative one has the largest as 100, and is null where symmetry forbids the line. Brackets give the direction of the field that is absorbed. Only the main shares of the kinetic energy are given. A line with no motion named may still stretch bonds."], "structure": {"cell": {"a": 5.25, "b": 5.966, "c": 2.873}, "sites": [["Fe", "2a", 0, 0, 0], ["As", "4g", 0.1787, 0.363, 0]], "relaxed_in": "r²SCAN", "starting_structure": "a measured one from the Crystallography Open Database"}, "values": {"infrared_active_lines": 7, "strongest_line_cm-1": 240, "its_intensity_km_per_mol": 1126, "total_intensity_km_per_mol": 2501, "highest_polar_longitudinal_frequency_cm-1": 371, "lines": [{"frequency_cm-1": 135, "symmetry": "Au", "relative_intensity": null, "raman_active": false, "kinetic_energy": "As 98%"}, {"frequency_cm-1": 169, "symmetry": "B2u (∥ b)", "relative_intensity": 4, "raman_active": false, "kinetic_energy": "As 90%"}, {"frequency_cm-1": 196, "symmetry": "B3u (∥ a)", "relative_intensity": 5, "raman_active": false, "kinetic_energy": "As 92%"}, {"frequency_cm-1": 240, "symmetry": "B1u (∥ c)", "relative_intensity": 100, "raman_active": false, "kinetic_energy": "Fe 73%, As 27%", "motion": "stretches Fe–As"}, {"frequency_cm-1": 266, "symmetry": "B2u (∥ b)", "relative_intensity": 19, "raman_active": false, "kinetic_energy": "Fe 87%", "motion": "stretches Fe–As"}, {"frequency_cm-1": 313, "symmetry": "B3u (∥ a)", "relative_intensity": 64, "raman_active": false, "kinetic_energy": "Fe 68%, As 32%", "motion": "stretches Fe–As"}, {"frequency_cm-1": 338, "symmetry": "B2u (∥ b)", "relative_intensity": 30, "raman_active": false, "kinetic_energy": "Fe 76%, As 24%", "motion": "stretches Fe–As"}], "all_absorbing_lines_cm-1": [169, 196, 240, 266, 276, 313, 338], "their_relative_intensities": [4, 5, 100, 19, 0, 64, 30]}, "ground_state": {"method": "r²SCAN", "program": "dft", "energy_above_hull_meV_per_atom": 0, "magnetic_order": "none"}, "notes_on_the_results": {"notes": ["The Born charges, as means over directions and each element's atoms, are −5.83 for Fe and 2.91 for As.", "The remaining notes are on the crystal's structure and ground state.", "At its size, the gap in r²SCAN is typically 20 to 40% too narrow, by our tests, and can be under half the real one."]}, "run_times": {"this_property": ["r²SCAN DFPT Γ-point phonons, permittivity and Born charges with their ground state (6 atoms, 440 k-points, 1,760-point k-mesh for the field's response in a reduced basis): 6.9 min on 16 vCPUs (AMD EPYC)."]}}